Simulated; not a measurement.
{"formula": "Zr3Cu3Zn8", "space_group": "Immm", "property": "plasma frequency and Fermi velocity", "method": {"name": "r²SCAN", "program": "The DFT code and BoltzTraP2 26.3.1", "known_error": "In our tests on 28 metals, its plasma frequencies missed the measured ones by 13% in the median and were mostly too high, most of all in the magnets Fe and FeSn, at 1.7 and 2.6 times the measured."}, "notes": ["BoltzTraP2 interpolated the bands from 1151 irreducible k-points. The sums over the Fermi surface are at 300 K, without spin–orbit coupling. The plasma frequency is Drude's, unscreened. All electrons are taken to have one mean free path λ, which isn't calculated. Correlations that make electrons heavier are left out."], "values": {"plasma_frequency_eV": 3.45, "rms_fermi_velocity_1e5_m_per_s": 3.94, "resistivity_times_mean_free_path_1e-16_ohm_m2": 17.3, "lowest_plasma_frequency_eV": 2.95, "highest_plasma_frequency_eV": 3.84, "resistivity_times_mean_free_path_along_best_axis_1e-16_ohm_m2": 14.7, "resistivity_times_mean_free_path_along_worst_axis_1e-16_ohm_m2": 22.6}, "structure": {"cell": {"a": 4.187, "b": 8.549, "c": 11.924}, "sites": [["Zr", "2a", 0, 0, 0], ["Zr", "4i", 0, 0, 0.2896], ["Cu", "2d", 0.5, 0, 0.5], ["Cu", "4h", 0, 0.1602, 0.5], ["Zn", "8l", 0, 0.2872, 0.1356], ["Zn", "8l", 0, 0.3597, 0.3503]], "relaxed_in": "r²SCAN", "starting_structure": "a calculated one from the Alexandria database"}, "ground_state": {"method": "r²SCAN", "program": "dft", "energy_above_hull_meV_per_atom": 43, "magnetic_order": "none"}, "notes_on_the_results": {"notes": ["The plasma frequency is 3.84 eV along a, 3.51 along c and 2.95 along b, with a root mean square of 3.45. On their own k-mesh, these sums have 0.45 states per eV and atom at the Fermi level.", "The resistivity times λ is 14.7 × 10⁻¹⁶ Ω m² along a, 16.3 along c and 22.6 along b, with a harmonic mean of 17.3."]}, "run_times": {"this_property": ["r²SCAN single point with band energies, 7 runs (14 atoms, 288 k-points): from 9 s (bands at 76 k-points) to 35 s (bands at 1,151 k-points) on 16 vCPUs (AMD EPYC), summing to 2.3 min.", "BoltzTraP2, band interpolation and Boltzmann transport, 4 runs (14 atoms, 8 bands): from 3 s (76 irreducible k-points) to 8 s (1,151 irreducible k-points) on 4 vCPUs (Intel Xeon), summing to 17 s.", "Together these used 38 vCPU-minutes."]}}